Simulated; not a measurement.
{"formula": "LiFeO2", "space_group": "I4_1/amd", "property": "phonon spectrum", "method": {"name": "harmonic phonons by finite displacements in r²SCAN+U", "program": "The DFT code for the forces and phonopy 4.13 for the interpolation, with our own scripts for the force constants and sums", "known_error": "In our tests of r²SCAN on magnetic insulators, mostly with a U, the highest optical frequency at Γ, without any longitudinal shift, was typically 1% from the measured one and at worst 35% (17 crystals), and the entropy, which lacks the spins' part, up to 22% too low (4)."}, "notes": ["The force constants are from frozen waves at 6 distinct wavevectors, on a superlattice that is at least 8 Å across.", "Its magnetic state has less symmetry than its space group, as has any distortion that comes with it, which can split modes, and where it makes two kinds of one named point, the softer is listed.", "The LO–TO splitting is from Born charges and ε∞ found by perturbation theory with PBEsol+U, on the crystal as relaxed in PBEsol+U, with a U of 3.5 eV on Fe, so the longitudinal modes and the highest frequency are less sure than the rest.", "The optical frequencies at Γ are without the shift of the longitudinal modes.", "On a superlattice under 10 Å across the displacements may be off by 5% or more, since it has few of the long waves on which they rest.", "The sums over the modes are given whether or not the crystal survives to each temperature, and leave out anharmonicity, thermal expansion and the spins' part.", "An instability between the calculated wavevectors could be missed, as could a weak one to a uniform strain.", "The Debye temperature is that of a Debye spectrum with the same mean frequency, and can lie far from the usual one, which rests on the sound waves.", "The dispersion's lines are in the reciprocal axes of the conventional cell, and run from Γ up to the wave that doubles the primitive cell. A point with * is interpolated, which is least sure for the lowest branches, and can make a real mode imaginary. At ζ = 0 the longitudinal modes have their shift for that direction. On a superlattice under 10 Å across, a low mode with * can be off by half or more, as one was in our test of HfVGe. The moments make some equivalent directions unlike. Each line is only one of those, and its indices don't say which.", "Wavevectors q are in the reciprocal axes of the conventional cell.", "The remaining notes are on the crystal's structure and ground state.", "In our tests on oxides, the gap in r²SCAN with a U missed measured ones by 0.5 eV on average, and was about as often too wide as too narrow.", "r²SCAN+U can choose the wrong magnetic order, or give one to a crystal that really has none."], "structure": {"origin_choice": 2, "cell": {"a": 4.05, "c": 8.733}, "sites": [["Li", "4a", 0, 0.75, 0.125], ["Fe", "4b", 0, 0.25, 0.375], ["O", "8e", 0, 0.25, 0.1433]], "relaxed_in": "r²SCAN+U (U = 2.5 eV on Fe)", "starting_structure": "a calculated one from the Materials Project"}, "values": {"has_imaginary_modes": false, "highest_frequency_cm-1": 646, "optical_frequencies_at_gamma_cm-1": [145, 190, 193, 203, 291, 295, 329, 329, 332, 360, 412, 442, 442, 446, 450, 450, 473, 474, 527, 534, 535], "highest_longitudinal_frequency_at_gamma_cm-1": 645, "frequencies_at_zone_boundary_cm-1": {"q = (1/2, 0, 1/2)": [116, 158, 159, 211, 212, 226, 275, 296, 328, 329, 355, 358, 390, 391, 430, 437, 438, 444, 453, 463, 526, 528, 594, 638], "q = (1/2, 1/2, 0)": [121, 126, 225, 228, 237, 243, 267, 269, 272, 276, 341, 353, 387, 401, 435, 436, 436, 440, 516, 517, 534, 535, 632, 636], "q = (0, 0, 1)": [134, 134, 165, 165, 173, 173, 222, 222, 292, 292, 338, 338, 419, 419, 429, 429, 435, 435, 461, 461, 554, 554, 579, 579]}, "dispersion_cm-1": {"(ζ, 0, 0)": {"ζ = 0": [0, 0, 0, 146, 190, 193, 203, 293, 329, 329, 332, 356, 376, 412, 442, 446, 450, 450, 458, 474, 527, 534, 535, 643], "ζ = 1/4*": [94, 102, 141, 157, 206, 212, 241, 304, 311, 341, 345, 361, 377, 406, 427, 439, 450, 455, 460, 471, 517, 529, 565, 640], "ζ = 1/2*": [142, 156, 156, 174, 214, 259, 279, 302, 324, 324, 344, 361, 380, 395, 426, 431, 439, 453, 462, 464, 518, 528, 600, 633], "ζ = 3/4*": [116, 131, 153, 189, 206, 230, 238, 267, 308, 313, 324, 348, 379, 414, 428, 431, 435, 452, 457, 458, 518, 545, 603, 621], "ζ = 1": [134, 134, 165, 165, 173, 173, 222, 222, 292, 292, 338, 338, 419, 419, 429, 429, 435, 435, 461, 461, 554, 554, 579, 579]}, "(ζ, ζ, 0)": {"ζ = 0": [0, 0, 0, 146, 190, 193, 203, 295, 329, 329, 332, 353, 377, 412, 442, 446, 450, 450, 458, 474, 527, 534, 535, 643], "ζ = 1/8*": [61, 68, 120, 155, 202, 209, 216, 299, 326, 326, 353, 358, 371, 406, 429, 447, 449, 455, 456, 474, 524, 526, 560, 643], "ζ = 1/4*": [107, 130, 156, 207, 209, 242, 246, 291, 321, 322, 357, 369, 385, 392, 413, 420, 450, 460, 478, 496, 505, 526, 597, 643], "ζ = 3/8*": [122, 137, 198, 222, 232, 249, 258, 269, 297, 306, 351, 358, 381, 397, 410, 440, 452, 456, 482, 515, 523, 533, 622, 640], "ζ = 1/2": [124, 124, 226, 226, 240, 240, 269, 269, 274, 274, 345, 345, 395, 395, 436, 436, 438, 438, 517, 517, 534, 534, 634, 634]}, "(0, 0, ζ)": {"ζ = 0": [0, 0, 0, 190, 193, 203, 243, 295, 295, 329, 329, 332, 412, 442, 442, 446, 450, 450, 471, 474, 527, 534, 535, 599], "ζ = 1/4*": [46, 46, 57, 188, 191, 202, 236, 295, 295, 315, 328, 328, 413, 440, 440, 447, 452, 452, 465, 468, 533, 538, 539, 598], "ζ = 1/2*": [87, 87, 109, 183, 184, 199, 220, 279, 296, 297, 328, 328, 414, 437, 437, 441, 450, 453, 457, 457, 545, 545, 549, 595], "ζ = 3/4*": [119, 119, 148, 173, 173, 190, 212, 245, 294, 294, 334, 334, 416, 428, 434, 435, 437, 439, 460, 460, 551, 551, 565, 589], "ζ = 1": [134, 134, 165, 165, 173, 173, 222, 222, 292, 292, 338, 338, 419, 419, 429, 429, 435, 435, 461, 461, 554, 554, 579, 579]}}, "density_of_states": {"bin_width_cm-1": 40, "percent_of_modes": [0, 1, 3, 6, 6, 9, 6, 8, 9, 8, 12, 13, 6, 6, 2, 5, 1]}, "mean_frequency_cm-1": 362, "mean_frequency_by_element_cm-1": {"Li": 367, "Fe": 246, "O": 417}, "debye_temperature_of_the_mean_frequency_K": 694, "widest_gap_cm-1": 0, "zero_point_energy_meV_per_atom": 67.3, "vibrational_free_energy_meV_per_atom": {"50 K": 67, "100 K": 66, "200 K": 60, "298 K": 46, "600 K": -32, "1000 K": -190}, "vibrational_entropy_J_per_K_mol_atoms": {"50 K": 0.5, "100 K": 2.8, "200 K": 9.9, "298 K": 16.7, "600 K": 31.8, "1000 K": 44.0}, "isochoric_heat_capacity_J_per_K_mol_atoms": {"50 K": 1.4, "100 K": 6.0, "200 K": 14.7, "298 K": 19.1, "600 K": 23.2, "1000 K": 24.3}, "isochoric_specific_heat_at_298_K_J_per_g_K": 0.808, "mean_on_site_force_constant_N_per_m": {"Li": 63, "Fe": 242, "O": 178}, "rms_displacement_along_one_axis_at_298_K_Å": {"Li": 0.134, "Fe": 0.066, "O": 0.072}, "rms_displacement_along_one_axis_at_0_K_Å": {"Li": 0.091, "Fe": 0.039, "O": 0.054}, "rms_displacement_by_axis_at_298_K_Å": {"Li": {"c": 0.191, "perpendicular to c": 0.093}, "Fe": {"c": 0.067, "perpendicular to c": 0.065}, "O": {"c": 0.077, "perpendicular to c": 0.069}}}, "measured": ["Measured on LiFeO2 (alloy, Fm-3m): Debye temperature 592 K (calorimetric, T³ term of low-temperature heat capacity).", "Measured on LiFeO2 (phase not stated): heat capacity 82.8 J/(mol K) (298 K).", "Measured on LiFeO2 (alloy, Fm-3m): heat capacity 82.88 J/(mol K) (298.15 K, National Bureau of Standards selected value).", "Measured on LiFeO2 (phase not stated): heat capacity 82.64 J/(mol K) (296.01 K).", "Measured on LiFeO2 (phase not stated): standard entropy 75.3 J/(mol K) (298 K).", "Measured on LiFeO2 (alloy, Fm-3m): standard entropy 75.32 J/(mol K), or 18.83 J/(K·mol of atoms) (298.15 K, National Bureau of Standards selected value).", "Measured on LiFeO2 (phase not stated): standard entropy 75.3 J/(mol K), or 18.8 J/(K·mol of atoms) (298 K)."], "ground_state": {"method": "r²SCAN+U", "program": "dft", "energy_above_hull_meV_per_atom": 0, "magnetic_order": "antiferromagnetic"}, "notes_on_the_results": {"notes": ["The zone's boundary is listed only where a wave doubles the cell. The softest mode there has 65% of its kinetic energy on Fe, 18% on Li and 16% on O, and moves the atoms mostly along c. Li moves furthest.", "The spectrum has no gap wider than 6 cm⁻¹.", "The forces are those of its calculated antiferromagnetic order at 0 K."]}, "run_times": {"this_property": ["r²SCAN+U single point, 59 runs (spin-polarised): from 7 s (16 atoms, 128 k-points) to 23 s (32 atoms, 64 k-points) on 16 vCPUs (AMD EPYC), summing to 16 min.", "PBEsol+U single point (16 atoms, 60 k-points, spin-polarised): 8 s on 4 vCPUs (AMD EPYC).", "PBEsol+U single point (16 atoms, 280 k-points, spin-polarised): 9 s on 16 vCPUs (AMD EPYC).", "PBEsol+U relaxation (16 atoms, 60 k-points, spin-polarised, 6 steps): 10 s on 16 vCPUs (AMD EPYC).", "PBEsol+U single point with band energies, 4 runs (16 atoms, 280 k-points, spin-polarised): from 9 s (bands at 45 k-points) to 14 s (bands at 121 k-points) on 16 vCPUs (AMD EPYC), summing to 42 s.", "PBEsol+U DFPT permittivity and Born charges with their ground state (16 atoms, 5×5×5 k-mesh, further k-points of its own for the field's response, spin-polarised): 21 s on 16 vCPUs (AMD EPYC).", "phonopy, phonon spectrum and thermal properties from given force constants (8 atoms): 3 s on 4 vCPUs (AMD EPYC).", "phonopy, phonon density of states from given force constants (8 atoms): 2 s on 4 vCPUs (AMD EPYC).", "phonopy, phonon dispersion from given force constants (8 atoms): 2 s on 4 vCPUs (AMD EPYC).", "Together these used 4.5 vCPU-hours."]}}